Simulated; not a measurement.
{"material": "Fm-3m ScSe(100) on Fm-3m CoSi₂(111)", "family": "joints between two conductors", "design": {"substrate": "CoSi2", "film": "ScSe", "fit": 1}, "method": "One abrupt interface between two stoichiometric slabs in vacuum, at 0 K, with the film strained to the substrate. Each crystal was relaxed beforehand in r²SCAN+rVV10 in VASP. The learned potential PET-MAD ranked its faces and endings, and with D3 chose the arrangement, and but for a ferromagnet set the film's thinning and inner displacements and each slab's far face, which DFT holds as they are. r²SCAN+rVV10 in our DFT code (PAW, 480 eV, dipole correction) relaxed up to 6 Å on each side of the interface, and the same atoms of each slab alone, for up to three pairs of endings. The values are those of the pair with the highest work of separation less what its two cuts cost in the potential.", "check_against_measurements": {"summary": "The works were compared with published values for 30 pairs. The 6 pairs of solid elements, whose values rest on estimated surface energies, were 0.27 J/m² off (root mean square), but the 24 of a metal on a carbide, nitride or boride, mostly measured as liquid drops and then raised by 28% (the median by which the solid metals' calculated surface energies exceed their liquids' measured surface tensions), were 1.3 J/m² too high on average, and their differences hardly beat predicting none (1.15 against 1.26 J/m²). The work functions of 41 faces, nearly all of elements, were 0.31 eV off, and 0.11 eV too low on average. Works between other compounds, and the distance, are unchecked. About a fifth of the library was added after this comparison: most of its magnets, ordered alloys and semimetals, every crystal of over 24 atoms, and those with Pr, Nd or a noble gas.", "properties": {"work of separation": {"bar": "missed, with an error in a change of 1.18 J/m², against a bar of 0.45 and 1.44 for predicting no change", "least_change_taken_as_resolved": "1.45 J/m²"}, "contact potential": {"bar": "missed, with an error in a change of 0.41 eV, against a bar of 0.30 and 0.82 for predicting no change", "least_change_taken_as_resolved": "0.45 eV"}}}, "warnings": ["Nothing tests whether the two crystals would react, or whether this interface could be grown. Other faces, endings or oxygen contents can give very different values."], "caution": "Some of these results are doubtful; see the notes after them.", "substrate": {"formula": "CoSi2", "space_group": "Fm-3m", "lattice_lengths_A": [5.308, 5.308, 5.308], "face": "(111)", "cells_in_the_ending": 1, "outer_planes_before_relaxing": "Si, Co at 0.8 Å, Si at 1.5 Å", "bare_work_function_eV": 5.23}, "film": {"formula": "ScSe", "space_group": "Fm-3m", "lattice_lengths_A": [5.454, 5.454, 5.454], "face": "(100)", "cells_in_the_ending": 1, "outer_planes_before_relaxing": "ScSe, ScSe at 2.7 Å", "bare_work_function_eV": 3.13}, "fit": "5 cells of ScSe(100) on 6 of CoSi₂(111), with [011] along [10-1], in 73.2 Å² and 122 atoms; the film is strained by +1.1% and −2.7% in the plane and +0.4% along its normal", "values": {"work_of_separation_J_per_m2": 1.82, "shortest_distance_across_A": 2.59, "contact_potential_eV": -2.1}, "standard_errors": {}, "definitions": {"work_of_separation_J_per_m2": "The energy to part the interface into two relaxed slabs, with the film still strained.", "shortest_distance_across_A": "The shortest distance between an atom of the substrate and one of the film.", "contact_potential_eV": "The film's work function less the substrate's, on the bare faces that join."}, "search": ["the learned potential PET-MAD, with D3's dispersion, relaxed 32 placings, and has a work of separation of 1.80 J/m² for this one", "CoSi₂ ends, before relaxing and in one cell of its face, in Si, Co at 0.8 Å, Si at 1.5 Å", "ScSe ends, before relaxing and in one cell of its face, in ScSe, ScSe at 2.7 Å"], "other_endings": [], "bonding": "shortest distance across 2.59 Å (Sc–Si, the film's atom first); contacts within 1.17 times their covalent radii and 0.7 Å of both atoms' shortest: Sc–Si 17.8 per nm² at 2.59–3.21 Å, Sc–Co 9.6 per nm² at 2.70–3.10 Å", "structure": {"cell_A": [[3.753, 0.0, 0.0], [0.0, 19.503, 0.0], [0.0, 0.0, 38.4]], "symbols": "Si Co Si Si Co Si Si Co Si Si Co Si Si Co Si Si Co Si Si Co Si Si Co Si Si Co Si Si Co Si Si Co Si Si Co Si Si Co Si Si Co Si Si Co Si Si Co Si Si Co Si Si Co Si Si Co Si Si Co Si Si Co Si Si Co Si Si Co Si Si Co Si Sc Se Sc Se Sc Se Sc Se Sc Se Sc Se Sc Se Sc Se Sc Se Sc Se Sc Se Sc Se Sc Se Sc Se Sc Se Sc Se Sc Se Sc Se Sc Se Sc Se Sc Se Sc Se Sc Se Sc Se Sc Se", "substrate_atoms": 72, "positions_from_the_learned_potential_A": [[3.75, 2.17, 7.0], [3.75, 19.5, 7.62], [1.87, 1.08, 8.4], [3.75, 0.0, 9.92], [1.87, 1.08, 10.69], [3.75, 2.17, 11.46], [1.88, 1.09, 12.99], [3.75, 2.17, 13.77], [3.75, 19.5, 14.52], [0.0, 2.16, 16.03], [0.0, 19.46, 16.84], [1.88, 1.14, 17.39], [1.87, 5.42, 7.0], [1.87, 3.25, 7.62], [3.75, 4.33, 8.4], [1.87, 3.25, 9.92], [3.75, 4.33, 10.69], [1.87, 5.42, 11.46], [0.0, 4.33, 12.98], [1.87, 5.41, 13.75], [1.88, 3.26, 14.53], [1.88, 5.43, 16.02], [1.88, 3.29, 16.92], [0.0, 4.35, 17.45], [3.75, 8.67, 7.0], [3.75, 6.5, 7.62], [1.87, 7.58, 8.4], [3.75, 6.5, 9.92], [1.87, 7.58, 10.69], [3.75, 8.67, 11.46], [1.88, 7.57, 12.98], [3.75, 8.65, 13.74], [3.75, 6.49, 14.5], [3.75, 8.65, 16.01], [3.75, 6.48, 16.78], [1.88, 7.59, 17.4], [1.87, 11.92, 7.0], [1.87, 9.75, 7.62], [3.75, 10.83, 8.4], [1.87, 9.75, 9.92], [3.75, 10.84, 10.69], [1.87, 11.92, 11.46], [0.0, 10.82, 12.98], [1.87, 11.92, 13.73], [1.88, 9.74, 14.47], [1.88, 11.9, 15.96], [1.88, 9.76, 16.75], [3.75, 10.76, 17.35], [3.75, 15.17, 7.0], [3.75, 13.0, 7.62], [1.87, 14.08, 8.4], [3.75, 13.0, 9.92], [1.87, 14.09, 10.69], [3.75, 15.17, 11.46], [1.88, 14.1, 12.99], [3.75, 15.19, 13.78], [3.75, 13.0, 14.47], [0.0, 15.18, 16.05], [3.75, 12.97, 16.73], [1.88, 14.07, 17.33], [1.87, 18.42, 7.0], [1.87, 16.25, 7.62], [3.75, 17.34, 8.4], [1.87, 16.25, 9.92], [3.75, 17.34, 10.69], [1.87, 18.42, 11.46], [3.75, 17.35, 12.99], [1.87, 18.42, 13.76], [1.88, 16.27, 14.54], [1.88, 18.41, 16.01], [1.88, 16.27, 16.95], [3.75, 17.32, 17.47], [1.88, 3.3, 31.03], [0.0, 1.35, 31.4], [0.0, 1.35, 28.61], [1.88, 3.3, 28.46], [1.88, 3.31, 25.8], [0.0, 1.36, 25.8], [0.0, 1.33, 23.1], [1.88, 3.27, 23.05], [1.88, 3.09, 19.58], [0.0, 1.26, 20.38], [1.88, 18.9, 31.03], [0.0, 16.95, 31.4], [0.0, 16.95, 28.61], [1.88, 18.9, 28.46], [1.88, 18.91, 25.8], [0.0, 16.96, 25.8], [0.0, 16.98, 23.17], [1.88, 18.91, 23.07], [1.88, 18.81, 19.21], [3.75, 17.07, 20.46], [1.88, 15.0, 31.03], [0.0, 13.05, 31.4], [0.0, 13.05, 28.61], [1.88, 15.0, 28.46], [1.88, 15.01, 25.8], [0.0, 13.06, 25.8], [3.75, 13.07, 23.12], [1.88, 15.03, 23.06], [1.88, 15.25, 19.7], [3.75, 13.29, 20.44], [1.88, 11.1, 31.03], [0.0, 9.15, 31.4], [0.0, 9.15, 28.61], [1.88, 11.1, 28.46], [1.88, 11.11, 25.8], [0.0, 9.16, 25.8], [0.0, 9.14, 23.04], [1.88, 11.11, 23.05], [1.88, 11.9, 18.92], [0.0, 9.11, 20.4], [1.88, 7.2, 31.03], [0.0, 5.25, 31.4], [0.0, 5.25, 28.61], [1.88, 7.2, 28.46], [1.88, 7.21, 25.8], [0.0, 5.26, 25.8], [0.0, 5.2, 23.11], [1.88, 7.16, 23.03], [1.88, 7.25, 20.07], [3.75, 5.14, 20.39]], "relaxed_positions_A": [[3.75, 2.17, 7.0], [3.75, 19.5, 7.62], [1.87, 1.08, 8.4], [3.75, 0.0, 9.92], [1.87, 1.08, 10.69], [3.75, 2.17, 11.46], [1.87, 1.12, 13.0], [3.75, 2.2, 13.77], [3.75, 19.53, 14.52], [-0.0, 2.19, 16.04], [-0.0, 19.5, 16.84], [1.87, 1.19, 17.43], [1.87, 5.42, 7.0], [1.87, 3.25, 7.62], [3.75, 4.33, 8.4], [1.87, 3.25, 9.92], [3.75, 4.33, 10.69], [1.87, 5.42, 11.46], [-0.0, 4.36, 13.0], [1.87, 5.45, 13.76], [1.87, 3.29, 14.53], [1.87, 5.47, 16.03], [1.87, 3.34, 16.9], [-0.0, 4.39, 17.44], [3.75, 8.67, 7.0], [3.75, 6.5, 7.62], [1.87, 7.58, 8.4], [3.75, 6.5, 9.92], [1.87, 7.58, 10.69], [3.75, 8.67, 11.46], [1.87, 7.61, 12.99], [3.75, 8.69, 13.75], [3.75, 6.53, 14.51], [3.75, 8.7, 16.02], [3.75, 6.54, 16.83], [1.87, 7.64, 17.38], [1.87, 11.92, 7.0], [1.87, 9.75, 7.62], [3.75, 10.83, 8.4], [1.87, 9.75, 9.92], [3.75, 10.84, 10.69], [1.87, 11.92, 11.46], [-0.0, 10.86, 12.98], [1.87, 11.95, 13.73], [1.87, 9.78, 14.48], [1.87, 11.95, 15.96], [1.87, 9.8, 16.79], [3.75, 10.82, 17.36], [3.75, 15.17, 7.0], [3.75, 13.0, 7.62], [1.87, 14.08, 8.4], [3.75, 13.0, 9.92], [1.87, 14.09, 10.69], [3.75, 15.17, 11.46], [1.87, 14.14, 13.0], [3.75, 15.22, 13.79], [3.75, 13.04, 14.48], [-0.0, 15.21, 16.07], [3.75, 13.01, 16.77], [1.87, 14.13, 17.4], [1.87, 18.42, 7.0], [1.87, 16.25, 7.62], [3.75, 17.34, 8.4], [1.87, 16.25, 9.92], [3.75, 17.34, 10.69], [1.87, 18.42, 11.46], [3.75, 17.37, 13.0], [1.87, 18.45, 13.75], [1.87, 16.29, 14.57], [1.87, 18.46, 16.0], [1.87, 16.33, 16.97], [3.75, 17.38, 17.47], [1.87, 3.29, 31.07], [-0.0, 1.34, 31.44], [-0.0, 1.34, 28.65], [1.87, 3.29, 28.5], [1.88, 3.31, 25.84], [0.0, 1.36, 25.84], [0.0, 1.34, 23.08], [1.88, 3.28, 23.08], [1.88, 3.05, 19.58], [-0.0, 1.25, 20.39], [1.87, 18.9, 31.07], [-0.0, 16.94, 31.44], [-0.0, 16.94, 28.65], [1.87, 18.9, 28.5], [1.88, 18.91, 25.84], [0.0, 16.96, 25.84], [0.0, 16.99, 23.17], [1.88, 18.91, 23.12], [1.88, 18.8, 19.2], [3.75, 17.09, 20.49], [1.87, 15.0, 31.07], [-0.0, 13.04, 31.44], [-0.0, 13.04, 28.65], [1.87, 15.0, 28.5], [1.88, 15.01, 25.84], [0.0, 13.06, 25.84], [3.75, 13.07, 23.13], [1.88, 15.03, 23.07], [1.88, 15.24, 19.81], [3.75, 13.26, 20.47], [1.87, 11.09, 31.07], [-0.0, 9.14, 31.44], [-0.0, 9.14, 28.65], [1.87, 11.09, 28.5], [1.88, 11.11, 25.84], [0.0, 9.16, 25.84], [0.0, 9.15, 23.02], [1.88, 11.11, 23.09], [1.87, 11.93, 18.95], [0.0, 9.11, 20.4], [1.87, 7.19, 31.07], [-0.0, 5.24, 31.44], [-0.0, 5.24, 28.65], [1.87, 7.19, 28.5], [1.88, 7.21, 25.84], [0.0, 5.26, 25.84], [0.0, 5.2, 23.12], [1.88, 7.18, 23.06], [1.88, 7.24, 20.08], [3.75, 5.14, 20.41]], "largest_force_eV_per_A": 0.041}, "notes_on_the_results": {"known_limit": "The crystals have begun to react or mix, which the values include, where atoms have lost at least half of their shortest bonds to their own crystal and are bonded to the other: 1 Sc of ScSe (from Se to Si).", "warnings": ["The interface has rearranged, moving an atom of Sc in ScSe by 1.6 Å. The work includes that, and another search could end elsewhere."]}, "run_times": ["structure search with the learned potential PET-MAD and D3 (122 atoms): 197 s on 16 vCPUs (AMD EPYC).", "r²SCAN+rVV10 relaxation of a slab in our DFT code, 3 runs (50 to 122 atoms): 61 to 371 s each on 16 vCPUs (AMD EPYC, Intel Xeon).", "r²SCAN+rVV10 single point of a slab in our DFT code, 3 runs (50 to 122 atoms): 40 to 279 s each on 16 vCPUs (AMD EPYC, Intel Xeon)."]}